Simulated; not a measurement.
{"step": "NH3* → NH2* + H*", "covered_by": "O*, 12 in the cell, or 11.9 a nm²", "face": "Rh(111)", "about": "Part of a network of reactions for the thermal atomic layer deposition of Rh on itself. The slab was cut from the crystal at rev-vdW-DF2's lattice (a = 3.811 Å), and is 6.6 Å thick, with its lowest 50% of atoms held. In rev-vdW-DF2's tests of this slab with Cl, CO and an adatom, a finer k-mesh than the energies' moved an energy of adsorption by up to 0.01 eV (0.6%), a wider cell (where the site was the same) by 0.04 eV (2.1%), and more held layers by 0.06 eV (3.0%), where the percentages are of those energies' mean size. The clean slab has no moment in rev-vdW-DF2, but r²SCAN+rVV10 has a magnetic state that is 3 meV an atom lower, which isn't used.", "method": "Plane-wave PAW DFT in our DFT code. rev-vdW-DF2 made the structures and vibrations, from starts that learned potentials proposed, and r²SCAN+rVV10, optB88-vdW and RPBE are single points on those structures. optB88-vdW is close kin to rev-vdW-DF2, so their agreement shows little. RPBE has no dispersion, so it binds large fragments too weakly, to the slab and to each other. A star marks what is adsorbed. Energies are electronic, with no zero-point energy unless they say so. PET-MAD ran with D3 dispersion. The slab is Rh64, with its lowest 32 atoms held, in a cell of 1.01 nm² by 22.5 Å, with a dipole correction. Its k-mesh is 2×2 shifted for structures and 3×3 shifted for energies, which are extrapolated from a Gaussian smearing of 0.2 eV. Each energy had a search for lower electronic states. rev-vdW-DF2's also tested for a magnet, and the other methods have spin only where it found one. In a bond or a structure the slab's atoms are marked (s) and the layer's (l), and z is from the slab's highest atom under the layer alone. Atoms count as bonded within 1.22 times the sum of their covalent radii plus 0.1 Å, and hollows of different stacking aren't told apart. Wavenumbers are with the slab held still, so by the reduced mass the stretch of a bond to one of its atoms is too low, by up to about half where that atom is much the lighter. The layer is held still too, so the stretch of a heavy atom's bond to one of its light atoms can be several times too low. The layer's copies are spectators, and whatever the equation names is added to them. Every structure has that same count, which stay whole on the slab but are arranged anew, and its energy is taken against the layer alone, as its own search arranged it, which needn't be the lowest way. What is added can squeeze the spectators into the rest of a small cell, which can cost more than on a wide face at this coverage. Only a metal atom that is added, bare or in a complex, may bond to spectators, and not if one of its ligands is their like. Any other bond to one counts as another species, and so as another step. Whether such a layer would form, or last at a process's temperature, isn't tested here. Each reactant and product is at its lowest found, in a cell of its own with the whole layer.", "the_layer_alone_in_rev-vdW-DF2": {"copies_by_their_bonds": {"O to 3 Rh": 12}}, "search": "The learned potential PET-MAD began 18 scans and 40 guesses with the bonds half made, tried tops in 112 further arrangements of the spectators, and refined the lowest. DFT tried 3 of its lowest paths, and a lower one may exist. Moves between sites, of the spectators too, are taken to be faster than the step.", "known_errors": ["Against 15 barriers of small molecules on Ru, Rh, Ir and NiAl, derived from measurements (three are those of functionals that match molecular beams, one of them RPBE), the mean absolute error was 0.41 eV (46% of the mean size) in rev-vdW-DF2, 0.50 (55%) in r²SCAN+rVV10, 0.35 (39%) in optB88-vdW and 0.16 (18%) in RPBE. On average rev-vdW-DF2 put the 7 from the gas 0.56 eV (77%) too low, the 5 splittings on the surface 0.29 eV (31%) too low and the 3 recombinations 0.28 eV (22%) too high. In rev-vdW-DF2, 29 differences between them of over 0.2 eV (0.87 on average) were 58% off, and 86% had the right sign. So rev-vdW-DF2 missed our pass mark (0.2 eV and 25%, with differences under 50% off and 85% right in sign). RPBE met it. Trends between faces are barely tested. No measured case had a halogen, a precursor or a large ligand, or was on Mo or a silicide.", "That check is of clean faces. Among spectators only two values were checked, water's binding among O on Ru and CO's barrier to burning among O on Rh (with 0.44 of a layer, against the measured 0.5), and the mean absolute error was 0.18 eV (20% of the mean size) in rev-vdW-DF2, 0.33 (37%) in r²SCAN+rVV10, 0.18 (21%) in optB88-vdW and 0.27 (30%) in RPBE. These are too few for a pass.", "A lower arrangement may exist. A fragment that is no step's reactant has seldom had such a start.", "Of 161 random states and tops on covered faces, a search twice as long from another seed found one lower by over 0.1 eV for 29 (18%), by 1.12 eV at most, and only a higher one for 25. It found one for 1 of the 2 that had none.", "In 14 random cases with no spin in the narrower cells, VASP's r²SCAN+rVV10 gave the saddles' heights over their two ends within 0.008 eV of this program's on average (1.0% of their mean size), and 0.04 eV at worst."], "outcome": "The top is a saddle that was converged on DFT's forces, with a negative curvature along its mode. DFT relaxations from its two sides gave the structures before and after it. Those could stop at 0.05 eV/Å, so either may be a shelf and no true minimum.", "top_above_the_reactants_eV": {"covered": {"rev-vdW-DF2": 2.13, "r²SCAN+rVV10": 2.21, "optB88-vdW": 2.21, "RPBE": 2.24, "range": "0.11 eV, 5% of their mean size (0.08 eV without RPBE)"}, "clean": {"rev-vdW-DF2": 1.37, "r²SCAN+rVV10": 1.38, "optB88-vdW": 1.42, "RPBE": 1.52}}, "top_above_the_free_molecule_eV": {"covered": {"rev-vdW-DF2": 0.69, "r²SCAN+rVV10": 0.53, "optB88-vdW": 0.72, "RPBE": 1.39, "range": "0.86 eV, 103% of their mean size (0.19 eV without RPBE)", "signs": "agree"}, "clean": {"rev-vdW-DF2": 0.23, "r²SCAN+rVV10": 0.12, "optB88-vdW": 0.29, "RPBE": 0.93}}, "top_above_the_products_eV": {"covered": {"rev-vdW-DF2": 0.64, "r²SCAN+rVV10": 0.73, "optB88-vdW": 0.62, "RPBE": 0.67, "range": "0.11 eV, 17% of their mean size (0.11 eV without RPBE)"}, "clean": {"rev-vdW-DF2": 1.23, "r²SCAN+rVV10": 1.33, "optB88-vdW": 1.24, "RPBE": 1.22}}, "reaction_energy_eV": {"covered": {"rev-vdW-DF2": 1.49, "r²SCAN+rVV10": 1.48, "optB88-vdW": 1.59, "RPBE": 1.57, "range": "0.11 eV, 7% of their mean size (0.11 eV without RPBE)", "signs": "agree"}, "clean": {"rev-vdW-DF2": 0.13, "r²SCAN+rVV10": 0.05, "optB88-vdW": 0.19, "RPBE": 0.29}}, "rise_of_the_top_from_the_clean_face_eV": {"rev-vdW-DF2": 0.46, "r²SCAN+rVV10": 0.41, "optB88-vdW": 0.42, "RPBE": 0.46, "range": "0.05 eV, 11% of their mean size (0.05 eV without RPBE)", "signs": "agree"}, "rates": {"about": "By transition-state theory, at kT/h over the highest in free energy of the top and the two sides, with no tunnelling, diffusion or count of equivalent paths. Where two fragments meet, a constant is per site, and is to be multiplied by both coverages. The adsorbate's atoms vibrate harmonically on a rigid slab, with imaginary modes and those under 50 cm⁻¹ raised to that, which understates the entropy of what is loosely bound. They leave out the layer's own vibrations and the entropy of its arrangements.", "°C": [200, 300, 400], "forward": {"rev-vdW-DF2_zero_point_change_to_the_top_eV": -0.28, "rev-vdW-DF2_prefactor_over_the_top_at_300_°C_per_s": "8.8e+12", "log10_rate_constant_per_s": {"rev-vdW-DF2": [-6.9, -3.3, -0.8], "r²SCAN+rVV10": [-7.7, -4.0, -1.4], "optB88-vdW": [-7.7, -4.0, -1.4], "RPBE": [-8.0, -4.3, -1.6], "range": [1.1, 1.0, 0.8], "range_without_RPBE": [0.8, 0.7, 0.6]}}, "backward": {"rev-vdW-DF2_zero_point_change_to_the_top_eV": -0.14, "rev-vdW-DF2_prefactor_over_the_top_at_300_°C_per_s": "4.3e+13", "log10_rate_constant_per_s": {"rev-vdW-DF2": [8.2, 9.2, 10.0], "r²SCAN+rVV10": [7.2, 8.4, 9.3], "optB88-vdW": [8.3, 9.4, 10.1], "RPBE": [7.8, 9.0, 9.8], "range": [1.1, 1.0, 0.8], "range_without_RPBE": [1.1, 1.0, 0.8]}}, "from_the_gas": {"about": "Of an ideal gas that is trapped at every collision, and then either leaves or takes this step, on 15 sites a nm². It assumes a free way to where the path begins, which may be a ready hole in the layer, so the real chance may be orders of magnitude lower.", "collisions_per_site_and_s_at_10_Pa": [20000.0, 18000.0, 16000.0], "log10_chance_per_collision_if_the_way_in_is_free": {"rev-vdW-DF2": [-8.9, -7.8, -7.0], "r²SCAN+rVV10": [-7.2, -6.4, -5.8], "optB88-vdW": [-9.2, -8.0, -7.2], "RPBE": [-16.3, -13.9, -12.2], "range": [9.1, 7.5, 6.4], "range_without_RPBE": [2.0, 1.6, 1.4]}}}, "in_rev-vdW-DF2": {"apart": {"NH3*": "N to 1 Rh", "H*": "H to 3 Rh", "NH2*": "N to 2 Rh"}, "along_the_path": {"before": {"eV_against_the_top_on_the_structures_mesh": -2.13, "parting_N1–H2_Å": 1.03, "bonded": "N to 1 Rh"}, "top": {"eV_against_the_top_on_the_structures_mesh": 0.0, "parting_N1–H2_Å": 1.82, "bonded": "N to 1 Rh; H to 3 Rh"}, "after": {"eV_against_the_top_on_the_structures_mesh": -0.08, "parting_N1–H2_Å": 2.21, "bonded": "N to 1 Rh; H to 3 Rh"}}, "at_the_top": {"bonds_to_the_slab_Å": {"N1–Rh(s)": [1.99], "H2–Rh(s)": [1.78, 1.87, 2.02]}, "own_bonds_Å": {"N1–H3": 1.02, "N1–H4": 1.02}, "bader_charge_e": -0.08, "bader_charges_e": {"N1": -0.93, "H2": 0.06, "H3": 0.39, "H4": 0.4}, "work_function_eV": {"the_layer_alone": 6.73, "with_it": 6.22}, "wavenumbers_cm-1": "442i 160 269 296 345 533 662 769 955 1444 3352 3481", "to_the_nearest_spectators_Å": ["H4–O(l) 2.44", "H2–O(l) 2.56", "H2–O(l) 2.57"], "structure_Å": "N1 0.00 0.00 1.85; H2 -1.42 -0.76 1.00; H3 0.59 -0.66 2.35; H4 -0.08 0.90 2.32; Rh(s) 0.05 0.01 -0.14; Rh(s) -2.64 -0.02 -0.06; Rh(s) -1.34 -2.29 -0.07; O(l) 0.00 3.08 1.22; O(l) -2.54 1.54 1.15; O(l) -3.99 -0.79 1.16"}}, "run_times": ["a search for a fragment's layers with the learned potential PET-MAD (84 atoms): 712 s on 16 vCPUs (AMD EPYC).", "anneals by molecular dynamics, and relaxations with a learned potential, and not DFT (76 atoms): 110 s on one shared H100.", "relaxations with a learned potential, and not DFT (76 atoms): 1 s on one shared H100.", "rev-vdW-DF2 relaxation of a slab in our DFT code, 5 runs (76 atoms): 27 to 43 s each on 16 vCPUs (AMD EPYC).", "rev-vdW-DF2 single point on a slab in our DFT code, with a search for lower electronic states, 3 runs (76 to 80 atoms): 16 to 378 s each on 16 vCPUs (AMD EPYC).", "a search for a fragment's poses with the learned potential PET-MAD (68 atoms): 59 s on 16 vCPUs (AMD EPYC).", "a search for a step's saddles with the learned potential PET-MAD, 2 runs (68 to 80 atoms): 921 to 1,353 s each on 16 vCPUs (AMD EPYC).", "a search for a fragment's poses among spectators with the learned potential PET-MAD (80 atoms): 210 s on 16 vCPUs (Intel Xeon).", "rev-vdW-DF2 search for a saddle and its ends in our DFT code, with the learned potential PET-MAD choosing the steps (80 atoms): 1,159 s on 16 vCPUs (Intel Xeon).", "r²SCAN+rVV10 single point on a slab in our DFT code, with a search for lower electronic states, 2 runs (76 to 80 atoms): 114 to 292 s each on 16 vCPUs (AMD EPYC).", "optB88-vdW single point on a slab in our DFT code, with a search for lower electronic states, 2 runs (76 to 80 atoms): 37 to 49 s each on 16 vCPUs (AMD EPYC).", "RPBE single point on a slab in our DFT code, with a search for lower electronic states, 2 runs (76 to 80 atoms): 30 to 40 s each on 16 vCPUs (AMD EPYC).", "rev-vdW-DF2 force constants of an adsorbate by finite differences in our DFT code (80 atoms): 358 s on 16 vCPUs (AMD EPYC)."]}